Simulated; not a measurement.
{"formula": "CoSn8", "space_group": "P-62m", "property": "relaxed structure and formation energy", "method": {"name": "r²SCAN", "program": "dft", "known_error": "On alloys and other crystals with few anions or none in our tests, it missed measured formation enthalpies by 0.05 eV per atom and volumes by 1.5% on average. Its competing phases and elements may have used one too. Put on one zero, their energies agreed within 0.13 meV per atom in nine of ten, but about one magnetic run in fifty ended in another state."}, "notes": ["A learned potential took the relaxation's first steps, and DFT finished it. No distortion of lower symmetry was looked for, except any that an order of spins or orbitals brings, so the crystal may be unstable against one.", "The values with spin–orbit coupling rest on a further run, with no atom moved. All the others leave it out.", "The hull is built from a list of measured and predicted phases of these elements, in the same method. Most of those were relaxed by a learned potential and then loosely by DFT, which in a few left the potential's cell as it was.", "In our tests the cohesive energies of 22 transition metals missed by 0.4 eV per atom on average, and a compound carries its elements' errors in proportion.", "The states at the Fermi level are averaged over about 0.1 eV.", "A label such as Sn1 counts that element's sites, in the structure's order.", "The formation energy is relative to ferromagnetic fcc Co (lower in r²SCAN than its usual form) and grey Sn.", "Our list of phases has no other structure of this formula, so none was compared.", "r²SCAN puts the magnetic metals Cr, Fe and Co too low in energy beside many of their compounds, so one that has been made can seem unstable, most of all where that element is among its competing phases. In our tests, the formation energies of CoSb, Co₂P, Zr₂Co, HfCo₂, FeGe, FeSi and Cr₃Si lay about 0.1 to 0.2 eV per atom above measured ones, but those of Pt's alloys with Cr or Fe (CrPt₃, FePt, FePt₃ and Fe₃Pt) lay about as far below. r²SCAN puts grey tin, the reference for Sn, about 0.1 eV per atom too far below white tin, the metal (against the real difference in Mehl et al., arXiv:2010.07168). So a metal's formation energy can be about 0.1 eV too high for each Sn atom, as our fit to measured intermetallics also finds, with a wide scatter. That changes its energy above the hull only where elemental Sn is a competing phase."], "caution": "Some of these results are doubtful; see the notes after them.", "structure": {"cell": {"a": 8.065, "c": 4.028}, "sites": [["Co", "1a", 0, 0, 0], ["Sn", "2d", "1/3", "2/3", 0.5], ["Sn", "3f", 0.3458, 0, 0], ["Sn", "3g", 0.7719, 0, 0.5]], "relaxed_in": "r²SCAN", "before_relaxation": {"source": "a calculated one from the Alexandria database", "space_group": "P-62m", "cell": {"a": 8.131, "c": 4.011}, "sites": [["Co", "1a", 0, 0, 0], ["Sn", "2d", "1/3", "2/3", 0.5], ["Sn", "3f", 0.3502, 0, 0], ["Sn", "3g", 0.7697, 0, 0.5]]}}, "values": {"formation_energy_eV_per_atom": 0.177, "energy_above_hull_meV_per_atom": 177, "cohesive_energy_eV_per_atom": 3.25, "band_gap_eV": 0.0, "states_at_fermi_level_per_eV_per_atom": 0.53, "unenhanced_sommerfeld_coefficient_mJ_per_K2_per_mol_of_atoms": 1.25, "density_g_per_cm3": 7.38, "volume_Å3_per_atom": 25.21, "magnetic_order": "none", "list_of_orders": [{"order": "spins opposed in all of the Co–Co pairs at 4.06 Å (0.4 μB on Co)", "energy_meV_per_magnetic_atom": -6.0}, {"order": "parallel spins (0.6 μB on Co)", "energy_meV_per_magnetic_atom": 0}, {"order": "no moments", "energy_meV_per_magnetic_atom": 9.0}], "formation_energy_with_spin_orbit_eV_per_atom": 0.182, "band_gap_with_spin_orbit_eV": 0.0, "states_at_fermi_level_with_spin_orbit_per_eV_per_atom": 0.54, "dimensions_of_bonding": 3, "is_polar": false, "nearest_neighbours_Å": {"Co–Sn": 2.73, "Sn–Sn": 3.18}, "neighbours": {"Co": "9 Sn (6 at 2.73 and 3 at 2.79 Å) [tricapped trigonal prism]", "Sn1": "9 Sn (3 at 3.20 and 6 at 3.32 Å)", "Sn2": "1 Co at 2.79 Å and 8 Sn (4 at 3.18 and 4 at 3.32 Å)", "Sn3": "2 Co at 2.73 Å (95° apart) and 8 Sn (4 at 3.18, 2 at 3.19 and 2 at 3.20 Å)"}, "lowest_mixture_of_other_formulas": [{"formula": "Sn", "share_of_atoms": 0.889}, {"formula": "Co", "share_of_atoms": 0.111}], "energy_above_that_mixture_meV_per_atom": 177}, "notes_on_the_results": {"notes": ["The relaxed crystal is itself among the listed phases, one from Alexandria.", "No state is clearly lower than this one, of those found from five collinear starts. The list's distances and energies, per Co, are from rougher runs with fewer k-points, on the structure relaxed from parallel spins. With the two compared states relaxed and with the full k-points, the lowest of them lies 0.2 meV per Co below this state, which is too little to count.", "With fewer k-points, parallel spins kept moments of up to 0.6 μB, which their final run lost."]}, "run_times": {"relaxation_and_ground_state": ["The learned potential PET-OMat, first guess at the structure, which DFT may not use (9 atoms): 8 s on 4 vCPUs (AMD EPYC).", "r²SCAN single point, 12 runs (9 atoms): from 14 s (225 k-points, light settings) to 2.0 min (432 k-points, spin-polarised) on 4 vCPUs, summing to 9.2 min.", "r²SCAN single point, 4 runs (18 atoms, spin-polarised): from 17 s (5×5×5 k-mesh, light settings) to 51 s (216 k-points) on 16 vCPUs (AMD EPYC), summing to 2.4 min.", "r²SCAN relaxation, 4 runs (5 steps): from 14 s (9 atoms, 432 k-points) to 1.9 min (18 atoms, 216 k-points, spin-polarised) on 16 vCPUs (AMD EPYC), summing to 3.8 min.", "r²SCAN single point with band energies (9 atoms, 250 k-points, bands at 98 k-points): 15 s on 16 vCPUs (AMD EPYC).", "r²SCAN single point with density of states (9 atoms, 112 k-points, 896-point k-mesh for the density of states): 26 s on 4 vCPUs (AMD EPYC).", "r²SCAN+SOC single point with density of states (9 atoms, 112 k-points, 896-point k-mesh for the density of states): 30 s on 16 vCPUs (AMD EPYC).", "Together these used 2.5 vCPU-hours."]}}